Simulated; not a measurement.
{"fragment": "C", "formula": "C", "face": "δ-Ni₂Si(100)", "about": "Part of a network of reactions for the thermal atomic layer deposition of Ni2Si on itself. The slab was cut from the crystal at rev-vdW-DF2's lattice (a = 5.016, b = 3.715, c = 7.040 Å), and is 6.9 Å thick, with its lowest 44% of atoms held and Ni outermost. In rev-vdW-DF2 it had the lowest surface energy, by only 1 to 3%, of 57 endings of 9 low-index faces that aren't polar, each in its smallest cell, at chemical potentials midway between those of the film's equilibria with its two neighbouring solids. In rev-vdW-DF2's tests of this slab with Cl, CO and an adatom, a finer k-mesh than the energies' moved an energy of adsorption by up to 0.007 eV (0.5%), a wider cell (where the site was the same) by 0.009 eV (0.7%), and more held layers by 0.07 eV (5.0%), where the percentages are of those energies' mean size. The film is taken to be this form of the crystal, though it may grow in another, or be amorphous.", "method": "Plane-wave PAW DFT. rev-vdW-DF2 made the structures and vibrations, from starts that learned potentials proposed, and r²SCAN+rVV10, optB88-vdW and RPBE are single points on those structures. optB88-vdW is close kin to rev-vdW-DF2, so their agreement shows little, and RPBE has no dispersion, so it binds large fragments too weakly. A star marks what is adsorbed. Each fragment is alone in its cell on a clean face, where a film that grows is crowded and rough. Energies are electronic, with no zero-point energy unless they say so. The slab is Ni48Si24, with its lowest 32 atoms held, in a cell of 1.05 nm² by 20 Å, with a dipole correction. Its k-mesh is 2×2 shifted for structures and 3×3 for energies, which are extrapolated from a Gaussian smearing of 0.2 eV. Each energy had a search for lower electronic states. rev-vdW-DF2's also tested for a magnet, and the other methods have spin only where it found one. Free molecules and solids were relaxed in rev-vdW-DF2 too, in cells and meshes of their own, and each method has one cutoff for them and the slab. Atoms count as bonded within 1.22 times the sum of their covalent radii plus 0.1 Å, and hollows of different stacking aren't told apart. Wavenumbers are with the slab held still, so by the reduced mass the stretch of a bond to one of its atoms is too low, by up to about half where that atom is much the lighter.", "search": "The learned potential PET-MAD relaxed 32 starts, which were made by docking it at random sites. Another learned potential relaxed 48 more starts. DFT relaxed 2 of the proposed structures.", "known_errors": ["Against 9 binding energies of H, O and small molecules on Ru, Rh and Ir, derived from measurements, the mean absolute error was 0.33 eV (29% of the mean size) in rev-vdW-DF2, 0.49 (43%) in r²SCAN+rVV10, 0.33 (29%) in optB88-vdW and 0.29 (25%) in RPBE. In rev-vdW-DF2, all of them were too strong. RPBE's error is mostly that of NH₃ and two alkanes, which it binds too weakly or not at all. In rev-vdW-DF2, 7 differences between them of over 0.2 eV (0.61 on average) were 25% off, and 100% had the right sign. So rev-vdW-DF2 missed our pass mark (0.2 eV and 25%, with differences under 50% off and 85% right in sign). Trends between faces are barely tested. No measured case had a halogen, a precursor or a large ligand, or was on Mo or a compound.", "A random 75 early fragments were searched again, about three times as hard and from another seed. In rev-vdW-DF2 that found a state over 0.1 eV lower (3% of a mean formation energy) in 6 of them, by at most 0.8 eV. The larger ones among them had had about 50 to 65 starts on PET-MAD, where later ones have 112."], "formation_energy_eV": {"reaction": "CH4(g) → C* + 2 H2(g)", "rev-vdW-DF2": 2.48, "r²SCAN+rVV10": 2.55, "optB88-vdW": 2.58, "RPBE": 2.81, "range": "0.33 eV, 13% of their mean size (0.10 eV without RPBE)", "signs": "agree"}, "in_rev-vdW-DF2": {"bonded": "C to 3 Ni and 1 Si", "bonds_to_the_slab_Å": {"C1–Ni(s)": [1.8, 1.81, 2.05], "C1–Si(s)": [1.98]}, "bader_charge_e": -1.01, "work_function_eV": {"clean": 4.95, "with_it": 5.13}, "d_band_centre_of_the_bonded_atoms_when_clean_eV": -1.52, "largest_move_of_a_slab_atom_Å": 0.4, "wavenumbers_cm-1": "305 447 713", "poses_and_their_eV_above_it_on_the_structures_mesh": [["C to 3 Ni and 1 Si", 0.0], ["C to 3 Ni and 1 Si", 0.17]], "structure_Å": "C1 0.00 0.00 0.42; Ni(s) -0.74 -0.78 -1.33; Si(s) 0.96 1.01 -0.97; Ni(s) 1.23 -1.26 0.03; Ni(s) -1.32 1.16 0.03"}, "run_times": ["a search for a fragment's poses with the learned potential PET-MAD (73 atoms): 56 s on 16 vCPUs (AMD EPYC).", "relaxations with a learned potential, and not DFT (73 atoms): 6 s on one shared H100.", "rev-vdW-DF2 relaxation of a slab, 3 runs (72 to 73 atoms): 23 to 62 s each on 16 vCPUs (AMD EPYC).", "rev-vdW-DF2 single point on a slab, with a search for lower electronic states, 3 runs (72 to 73 atoms): 23 to 330 s each on 16 vCPUs (AMD EPYC).", "r²SCAN+rVV10 single point on a slab, with a search for lower electronic states, 2 runs (72 to 73 atoms): 119 to 122 s each on 16 vCPUs (AMD EPYC).", "optB88-vdW single point on a slab, with a search for lower electronic states, 2 runs (72 to 73 atoms): 31 to 51 s each on 16 vCPUs (AMD EPYC).", "RPBE single point on a slab, with a search for lower electronic states, 2 runs (72 to 73 atoms): 31 to 35 s each on 16 vCPUs (AMD EPYC).", "rev-vdW-DF2 force constants of an adsorbate by finite differences in the DFT code (73 atoms): 94 s on 16 vCPUs (AMD EPYC)."]}